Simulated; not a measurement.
{"formula": "Zn2SeS", "space_group": "R3m", "property": "point defect", "of": {"defect": "N on Se's site"}, "method": {"name": "r²SCAN supercell at one k-point, searched from several starting structures in PBEsol, corrected for its size, and set against HSE06's band edges", "program": "VASP 6.6.1, with our DFT code for the band edges and the permittivity, and pydefect 0.10.1 for the correction", "known_error": "Twenty-four acceptors' levels were 0.26 eV from measured ones on average, and mostly too deep; formation energies were 0.5 eV off for Schottky and Frenkel pairs, nearly all in halides, and a like calculation of neutral oxygen vacancies was 0.8 eV off."}, "notes": ["Charges from +1 to −1 were calculated, in a supercell of 48 atoms whose images lie 10.3 Å apart. There, at one mean-value k-point, away from Γ, VASP relaxed eight defect structures with PBEsol, and then, with r²SCAN, the best at each charge that the defect held. A relaxation stops, often at its first step in the second functional, once it is predicted to gain under 4 meV more in the first or 8 meV in the second, and that gain is counted. One that runs out of steps may have up to 50 meV left. The size correction (after Kumagai and Oba) uses a static permittivity of 9.0 to 9.1 by axis.", "N₂ is taken as no richer than at 1000 K and 1 bar, and all else is at 0 K.", "The remaining notes are on the crystal's structure and ground state.", "The gap in r²SCAN is typically 20 to 30% too narrow, by our tests."], "caution": "Some of these results are doubtful; see the notes after them.", "structure": {"cell": {"a": 3.908, "c": 19.163}, "sites": [["Zn", "3a", 0, 0, 0], ["Zn", "3a", 0, 0, 0.4926], ["Se", "3a", 0, 0, 0.6207], ["S", "3a", 0, 0, 0.1216]], "relaxed_in": "r²SCAN", "starting_structure": "a calculated one from the Materials Project"}, "values": {"host_band_gap_eV": 2.61, "stable_charges": [0, -1], "transition_levels": [{"charges": "0/-1", "above_valence_band_eV": 0.1, "below_conduction_band_eV": 2.51, "kind": "shallow acceptor"}], "formation_energy_with_fermi_level_at_valence_band_top_eV": {"+1": 3.38, "0": 2.67, "-1": 2.77}, "formation_energy_with_fermi_level_in_mid_gap_eV": 1.46, "growth_for_these_energies": {"favours_the_defect": "most", "chemical_potentials_from_elements_at_0_K_eV": {"N": -1.03, "Se": -1.7}, "in_equilibrium_with": ["the phases into which the crystal would decompose, in its place", "N₂ gas at 1000 K and 1 bar", "elemental Zn", "solid ZnS from the Materials Project"]}}, "ground_state": {"method": "r²SCAN", "program": "our DFT code", "energy_above_hull_meV_per_atom": 13, "magnetic_order": "none"}, "notes_on_the_results": {"notes": ["Aligned by the mean electrostatic potential, HSE06's valence-band top lies 0.36 eV below r²SCAN's, and its conduction-band bottom 0.21 eV above r²SCAN's, whose gap is 2.04 eV with the supercell's settings. Unless it is said below, a deep level stays put while those edges move, so its depth changes by that edge's shift.", "The level (0/−1) is shallow: no deeper state of its hole was found by a search that began in PBEsol, and a hydrogen-like model with a calculated band mass of 0.62 free-electron masses binds it by roughly 0.1 eV. No positive state was found to be stable in the gap (though the crossing (+1/−1) lies only 0.31 eV inside the valence band).", "At a charge of −1, it has 4 Zn at 1.96 Å, where Se had 4 Zn at 2.42 to 2.45 Å.", "At a charge of +1 it or the atoms near it can rearrange, but the best such structure that was found misses being stable by 0.71 eV where it comes nearest: it has 4 Zn at 1.91 to 1.96 Å, where Se had 4 Zn at 2.42 to 2.45 Å, and 2 S atoms have moved 0.9 to 1.0 Å off their sites.", "These energies put the crystal 13 meV per atom above its competing phases of other formulas, which is within the functional's error, so it is taken as level with them, which narrows the chemical potentials' range or fixes them.", "Only the nearest neighbours are listed, so longer bonds may be left out. HSE06 often makes so wide a gap too narrow, by a few tenths of an eV or, in the widest, by over 2 eV, so levels may lie further from one edge or both than is given, and one just inside the true gap may be missed. The edges' error also passes into the formation energies of charged states, and of those with a shallow or localised carrier.", "Another form of this crystal is 3 meV per atom lower, so this one may be unstable to a distortion that this supercell can't hold."]}, "run_times": {"this_property": ["Our DFT code, r²SCAN single point (4 atoms, 108 k-points): 5 s on 4 vCPUs (AMD EPYC).", "Our DFT code, HSE06 single point (4 atoms, 108 k-points): 12 s on 16 vCPUs (AMD EPYC).", "Our DFT code, r²SCAN single point with band energies (4 atoms, 256 k-points, bands at 4 k-points): 6 s on 4 vCPUs (AMD EPYC).", "Our DFT code, r²SCAN DFPT Γ-point phonons, permittivity and Born charges with their ground state (4 atoms, 196 k-points, further k-points of its own for the field's response): 41 s on 4 vCPUs (AMD EPYC).", "pydefect, finite-size charge corrections, 7 runs: 2 to 3 s each on 4 vCPUs (AMD EPYC), summing to 17 s.", "Its runs, timed or not, include those on the perfect crystal, and any on an element, but not those behind its hull of competing phases."]}}